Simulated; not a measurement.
{"formula": "RbPb2Br5", "space_group": "I4/mcm", "property": "relaxed structure and ground state", "method": {"name": "PBE", "program": "dft", "in_general": "The crystal is relaxed with density functional theory in a plane-wave PAW code, using PBE, a GGA functional, with spin. DFT starts from a learned potential's guess (PET-MAD or PET-OMat) where that lies near the starting structure, and from the starting structure too where the guess goes far. A few collinear magnetic orders are tried wherever a moment survives, and the relaxation keeps the starting symmetry unless such an order lowers it. All this is at 0 K, for perfectly ordered crystals, without zero-point energy, spin–orbit coupling, a Hubbard U or long-range dispersion forces.", "caveats": ["Spin–orbit coupling, which is left out, may narrow this gap. In our tests on 186 insulators with lead, pooled over methods from PBE and r²SCAN to hybrids and G₀W₀, it took 0.3 eV off the gap in the median, and up to 1.4."]}, "values": {"volume_Å3_per_atom": 35.21, "density_g_per_cm3": 5.3, "formation_energy_eV_per_atom": -1.153, "band_gap_eV": 3.04, "least_direct_gap_eV": 3.17, "magnetic_order": "none"}, "structure": {"cell": {"a": 8.566, "c": 15.354}, "sites": [["Rb", "4a", 0, 0, 0.25], ["Pb", "8h", 0.1677, 0.6677, 0], ["Br", "4c", 0, 0, 0], ["Br", "16l", 0.1551, 0.6551, 0.3701]], "relaxed_in": "PBE", "starting_structure": "a measured one from the Crystallography Open Database", "before_relaxation": {"space_group": "I4/mcm", "cell": {"a": 8.41, "c": 14.5}, "sites": [["Rb", "4a", 0, 0, 0.25], ["Pb", "8h", 0.158, 0.658, 0], ["Br", "4c", 0, 0, 0], ["Br", "16l", 0.163, 0.663, 0.365]]}}, "measured": ["Measured at an unlisted temperature: a = 8.410 Å and c = 14.500 Å (Journal of the Chemical Society, page 119, 1937; COD 1010211). Cells that old were often given in kX units, and so may be 0.2% too short. The relaxed volume is 9.8% larger. In the measured cell, the relaxed fractional coordinates put every atom within 0.12 Å of its measured place."], "notes_on_the_results": {"notes": ["Relaxed RbPb₂Br₅: space group I4/mcm, 16 atoms in the primitive cell, 35.21 Å³ per atom, 5.30 g/cm³", "Neighbours: Rb has 10 Br (8 at 3.73 and 2 at 3.84 Å). Pb has 8 Br (2 at 2.93, 2 at 3.19 and 4 at 3.41 Å). Br1 has 4 Pb at 3.19 Å and 2 Rb at 3.84 Å. Br2 has 3 Pb (1 at 2.93 and 2 at 3.41 Å) and 2 Rb at 3.73 Å.", "Formation energy: −1.153 eV per atom, from bcc Rb (space group Im-3m), fcc Pb (space group Fm-3m) and solid Br₂ (space group Cmce).", "Magnetism: no moments survive from a start with parallel spins.", "Band gap (PBE): 3.04 eV, indirect, from a point near k = (0.54, 0.01, 0.07) to the zone-boundary point k = (0, 0, 1). The least direct gap is 3.17 eV, at the zone-boundary point k = (0, 0, 1). Spin–orbit coupling, which is left out, may narrow this gap. In our tests on 186 insulators with lead, pooled over methods from PBE and r²SCAN to hybrids and G₀W₀, it took 0.3 eV off the gap in the median, and up to 1.4. Here k is in the reciprocal axes of the conventional cell."]}, "run_times": {"this_calculation": ["PBE single point (16 atoms, 16 k-points, spin-polarised): 16 s on 4 vCPUs (Intel Xeon).", "PBE relaxation, 2 runs (16 atoms, 16 k-points): 17 s (4 steps) and 18 s (6 steps) on 4 vCPUs (Intel Xeon).", "PBE relaxation (16 atoms, 75 k-points, 2 steps): 6 s on 16 vCPUs (Intel Xeon).", "PBE single point with band energies, 3 runs (16 atoms, 16 k-points): from 9 s (bands at 15 k-points) to 25 s (bands at 38 k-points) on 4 vCPUs (Intel Xeon), summing to 57 s.", "Together these used 8.8 vCPU-minutes."]}}